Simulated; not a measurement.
{"formula": "HgCd3Te4", "space_group": "I-42m", "property": "point defect", "of": {"defect": "Li on Cd's site", "site": ["Cd", "2b", 0, 0, 0.5]}, "method": {"name": "r²SCAN+rVV10 supercell at one k-point, searched from several starting structures in PBEsol, corrected for its size, and set against HSE06's band edges", "program": "VASP 6.6.1, with our DFT code for the band edges and the permittivity, and pydefect 0.10.1 for the correction", "known_error": "Twenty-four acceptors' levels were 0.26 eV from measured ones on average, and mostly too deep; formation energies were 0.5 eV off for Schottky and Frenkel pairs, nearly all in halides, and a like calculation of neutral oxygen vacancies was 0.8 eV off."}, "notes": ["Charges from +1 to −1 were calculated, in a supercell of 48 atoms whose images lie 12.2 Å apart. There, at one mean-value k-point, away from Γ, VASP relaxed nine defect structures with PBEsol, and then, with r²SCAN+rVV10, the best at each charge that the defect held. A relaxation stops, often at its first step in the second functional, once it is predicted to gain under 4 meV more in the first or 8 meV in the second, and that gain is counted. One that runs out of steps may have up to 50 meV left. The size correction (after Kumagai and Oba) uses a static permittivity of 12.9. Of two sites it is on the one that is lowest at a charge of −1, by 0.01 eV in PBEsol. Its other charges were started only there, and on another site its levels may differ.", "Only the nearest neighbours are listed, so longer bonds may be left out.", "The remaining notes are on the crystal's structure and ground state.", "Without spin–orbit coupling, a narrow gap in r²SCAN+rVV10 of a compound of Sb, Te, Hg or Tl can be too wide as well as too narrow.", "With spin–orbit coupling a gap in r²SCAN+rVV10 is usually too narrow, so it needn't be nearer the real one than the gap without."], "caution": "Some of these results are doubtful; see the notes after them.", "values": {"host_band_gap_eV": 1.15, "stable_charges": [0, -1], "transition_levels": [{"charges": "0/-1", "above_valence_band_eV": 0.04, "below_conduction_band_eV": 1.11, "kind": "shallow acceptor"}], "formation_energy_with_fermi_level_at_valence_band_top_eV": {"+1": 0.92, "0": 0.78, "-1": 0.82}, "formation_energy_with_fermi_level_in_mid_gap_eV": 0.25, "growth_for_these_energies": {"favours_the_defect": "most", "chemical_potentials_from_elements_at_0_K_eV": {"Li": -1.77, "Cd": -1.03}, "in_equilibrium_with": ["elemental Te", "solid HgTe from the Materials Project", "solid Li₂Te from the Materials Project"]}}, "structure": {"cell": {"a": 6.518, "c": 13.042}, "sites": [["Hg", "2a", 0, 0, 0], ["Cd", "2b", 0, 0, 0.5], ["Cd", "4d", 0, 0.5, 0.25], ["Te", "8i", 0.2494, 0.2494, 0.3747]], "relaxed_in": "r²SCAN+rVV10", "starting_structure": "a calculated one from the Alexandria database"}, "ground_state": {"method": "r²SCAN+rVV10", "program": "our DFT code", "energy_above_hull_meV_per_atom": 3, "magnetic_order": "none"}, "notes_on_the_results": {"notes": ["Aligned by the mean electrostatic potential, HSE06's valence-band top lies 0.21 eV below r²SCAN+rVV10's, and its conduction-band bottom 0.20 eV above r²SCAN+rVV10's, whose gap is 0.73 eV with the supercell's settings. These values leave out spin–orbit coupling, which narrows the ground state's gap by 0.25 eV. Unless it is said below, a deep level stays put while those edges move, so its depth changes by that edge's shift.", "The level (0/−1) is shallow: no deeper state of its hole was found by a search that began in PBEsol, and a hydrogen-like model with a calculated band mass of 0.51 free-electron masses binds it by roughly 0.041 eV. No positive state was found to be stable in the gap (though the crossing (+1/−1) lies only 0.05 eV inside the valence band).", "At a charge of −1, it has 4 Te at 2.73 Å, where Cd had 4 Te at 2.82 Å.", "At a charge of +1 it or the atoms near it can rearrange, but the best such structure that was found misses being stable by 0.14 eV where it comes nearest: it has 4 Te at 2.61 to 2.78 Å, where Cd had 4 Te at 2.82 Å, and lies 0.5 Å off the site, and 2 Te atoms have moved 0.9 Å off their sites.", "These energies put the crystal 3 meV per atom above its competing phases of other formulas, which is within the functional's error, so it is taken as level with them, which narrows the chemical potentials' range or fixes them.", "With the Fermi level less than 0.33 eV below the conduction-band bottom its energy is below zero, so it would form until it had pushed the Fermi level back.", "Another form of this crystal is 1 meV per atom lower, so this one may be unstable to a distortion that this supercell can't hold."]}, "run_times": {"this_property": ["Our DFT code, r²SCAN single point, 2 runs (8 atoms): 5 s (32 k-points) and 15 s (147 k-points) on 4 vCPUs (Intel Xeon 6975P-C).", "Our DFT code, r²SCAN single point with band energies, 3 runs (8 atoms, 75 k-points): from 7 s (bands at 4 k-points) to 22 s (bands at 61 k-points) on 4 vCPUs (AMD EPYC), summing to 49 s.", "Our DFT code, HSE06 single point (8 atoms, 75 k-points): 80 s on 16 vCPUs (Intel Xeon).", "Our DFT code, r²SCAN DFPT Γ-point phonons, permittivity and Born charges with their ground state (8 atoms, 147 k-points, further k-points of its own for the field's response): 69 s on 16 vCPUs (AMD EPYC).", "pydefect, finite-size charge corrections, 8 runs: 2 to 3 s each on 4 vCPUs, summing to 19 s.", "Its runs, timed or not, include those on the perfect crystal, and any on an element, but not those behind its hull of competing phases."]}}